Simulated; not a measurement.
{"formula": "VO(PO4)", "space_group": "Cc", "property": "refractive index and optical absorption", "method": {"name": "r²SCAN by independent particles, moved to HSE06's gap, without excitons, local fields, phonons or spin–orbit coupling", "program": "dft", "known_error": "In our tests on 54 crystals with direct gaps over 1.2 eV, it missed the refractive index measured below the gap by 3% on average, while Abbe numbers were about a quarter too high, and absorption near the edge was often only half the measured."}, "notes": ["The onsets share the error of HSE06's gap. In our tests on 25 oxides of early transition metals to which it gave 2 to 4 eV, HSE06 missed the measured gap, mostly an edge of absorption, by 0.4 eV on average, and was usually too wide.", "The remaining notes are on the crystal's structure and ground state.", "In our tests on thirteen oxides of pentavalent V, the gap in r²SCAN was from 13% narrower than the measured one to 30% wider, and more often wider."], "values": {"refractive_index_at_long_wavelengths": 2.05, "electronic_permittivity": 4.2, "refractive_index_at_589_nm": 2.15, "refractive_index_at_589_nm_by_polarisation": {"at 25° from c": 2.1, "at 52° from a": 2.16, "along b": 2.17}, "birefringence_at_long_wavelengths": 0.072, "birefringence_at_589_nm": 0.069, "abbe_number": 14, "onset_of_direct_absorption_at_1_per_μm_eV": 3.43, "onset_above_band_gap_eV": 0.12, "onset_of_direct_absorption_at_10_per_μm_eV": 3.71, "direct_absorption_at_589_nm_per_μm": 0, "efficiency_of_an_ideal_solar_cell_0.5_μm_thick_by_direct_absorption_percent": 1.6}, "structure": {"cell": {"a": 7.241, "b": 6.946, "c": 7.253, "beta": 116.2}, "sites": [["V", "4a", 0, 0.2308, 0], ["P", "4a", 0.2084, 0.3753, 0.7094], ["O", "4a", 0.0482, 0.4936, 0.0433], ["O", "4a", 0.0989, 0.2445, 0.7983], ["O", "4a", 0.1932, 0.1548, 0.1932], ["O", "4a", 0.3059, 0.2461, 0.6056], ["O", "4a", 0.3739, 0.4956, 0.8789]], "relaxed_in": "r²SCAN", "starting_structure": "a calculated one from the Materials Project"}, "ground_state": {"method": "r²SCAN", "program": "dft", "energy_above_hull_meV_per_atom": 0, "magnetic_order": "none"}, "notes_on_the_results": {"notes": ["Every transition is moved up by 1.28 eV, which makes the least direct gap 3.34 eV, as in HSE06. The band gap in HSE06 is 3.31 eV, and without phonons nothing is absorbed between the two.", "The transition across r²SCAN's least direct gap, at Γ, is weak: its Kane energy 2|p|²/m is 0.03 eV, as a mean over polarisations. No transition at that point up to 3.0 eV higher has a mean Kane energy of 1 eV.", "The polarisations' onsets lie close together: their spread, from where one reaches 1 per μm to where all do, is 0.05 eV.", "Up to 10 eV, the mean ε₂, smoothed, has 5 peaks, of which the lowest in energy and the most prominent are 4.7 at 4.2 eV, 4.0 at 5.3 eV, 4.3 at 6.4 eV and 3.2 at 8.8 eV."]}, "run_times": {"this_property": ["HSE06 single point with band energies (14 atoms, 75 k-points, bands at 5 k-points): 32 s on 16 vCPUs (AMD EPYC).", "r²SCAN single point with independent-particle optics, 2 runs (14 atoms, 128 k-points): 26 s (1 k-point for the optics, 30 empty bands) and 16 min (48 empty bands) on 4 vCPUs (AMD EPYC).", "Together these used 75 vCPU-minutes."]}}